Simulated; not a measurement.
{"series": "3 layers of MoSe₂, stacked as AbA CaC AbA", "what_changes": "the density of added electrons", "about": "These values are gathered from the members' own records, and the series may have further members that aren't given here. A pair of members is compared in the methods that have both. The methods disagree on it if two put it in opposite orders, each by more than any stated margin, and it's otherwise too close to tell if one is within that margin. Signs are counted likewise. A percentage is null where the mean size is within the margin. Agreement between methods doesn't show that they're right.", "quantities": [{"quantity": "the potential's step in the stack, in mV", "methods_and_checks": ["Plane-wave PAW DFT in VASP, for free-standing layers with static nuclei, each in its method's own structure. Each layer's type of structure is assumed, and it may never have been made in that form. A stacking's letters are its planes' sites from the bottom, with capitals for the anions and a space between layers. A step is the electrostatic potential in the vacuum above less that below. With carriers, r²SCAN+rVV10's steps are 38% off those measured in bilayers over one gate, and mostly too high. The atoms are held."], "members": [{"member": "−3×10¹³ electrons/cm²", "r²SCAN+rVV10": 0.0, "rev-vdW-DF2": 0.0, "rev-vdW-DF2 with spin–orbit coupling": 0.0, "LDA": 0.0}, {"member": "−1×10¹³ electrons/cm²", "r²SCAN+rVV10": 0.0, "rev-vdW-DF2": 0.0, "rev-vdW-DF2 with spin–orbit coupling": 0.0, "LDA": 0.0}, {"member": "−0.3×10¹³ electrons/cm²", "r²SCAN+rVV10": 0.0, "rev-vdW-DF2": 0.0, "rev-vdW-DF2 with spin–orbit coupling": 0.0, "LDA": 0.0}, {"member": "0×10¹³ electrons/cm²", "r²SCAN+rVV10": 0.0, "rev-vdW-DF2": 0.0, "rev-vdW-DF2 with spin–orbit coupling": 0.0, "LDA": 0.0}, {"member": "+0.3×10¹³ electrons/cm²", "r²SCAN+rVV10": 0.0, "rev-vdW-DF2": 0.0, "rev-vdW-DF2 with spin–orbit coupling": 0.0, "LDA": 0.0}, {"member": "+1×10¹³ electrons/cm²", "r²SCAN+rVV10": 0.0, "rev-vdW-DF2": 0.0, "rev-vdW-DF2 with spin–orbit coupling": 0.0, "LDA": 0.0}, {"member": "+3×10¹³ electrons/cm²", "r²SCAN+rVV10": 0.0, "rev-vdW-DF2": 0.0, "rev-vdW-DF2 with spin–orbit coupling": 0.0, "LDA": 0.0}], "agreement": {"margin": 0.5, "all methods": {"on_each_member's_sign": {"agree": 0, "disagree": 0, "too_close_to_tell": 7}, "on_each_pair's_order": {"agree": 0, "disagree": 0, "too_close_to_tell": 21}}, "rev-vdW-DF2 against r²SCAN+rVV10": {"on_each_member's_sign": {"agree": 0, "disagree": 0, "too_close_to_tell": 7}, "on_each_pair's_order": {"agree": 0, "disagree": 0, "too_close_to_tell": 21}, "mean_difference": 0.0, "mean_absolute_difference_as_percent_of_the_mean_size": null, "mean_absolute_difference_in_changes_between_members_as_percent_of_their_mean_size": null}, "rev-vdW-DF2 with spin–orbit coupling against r²SCAN+rVV10": {"on_each_member's_sign": {"agree": 0, "disagree": 0, "too_close_to_tell": 7}, "on_each_pair's_order": {"agree": 0, "disagree": 0, "too_close_to_tell": 21}, "mean_difference": 0.0, "mean_absolute_difference_as_percent_of_the_mean_size": null, "mean_absolute_difference_in_changes_between_members_as_percent_of_their_mean_size": null}, "LDA against r²SCAN+rVV10": {"on_each_member's_sign": {"agree": 0, "disagree": 0, "too_close_to_tell": 7}, "on_each_pair's_order": {"agree": 0, "disagree": 0, "too_close_to_tell": 21}, "mean_difference": 0.0, "mean_absolute_difference_as_percent_of_the_mean_size": null, "mean_absolute_difference_in_changes_between_members_as_percent_of_their_mean_size": null}}}]}